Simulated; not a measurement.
{"formula": "Ba3SbN", "space_group": "P6_3/mmc", "property": "point defect", "of": {"defect": "O on N's site"}, "method": {"name": "r²SCAN+rVV10 supercell at one k-point, searched from several starting structures in PBEsol, relaxed in VASP, given its energies by single points in our DFT code, corrected for its size, and set against HSE06's band edges", "program": "VASP 6.6.1 for the supercells' structures, with our DFT code for their energies, our DFT code for the band edges and the permittivity, and pydefect 0.10.1 for the correction", "known_error": "Twenty donors' levels were 0.15 eV from measured ones on average, but the seven deeper than 0.1 eV were 0.4 off and the worst 1.4; formation energies were 0.5 eV off for Schottky and Frenkel pairs, nearly all in halides, and a like calculation of neutral oxygen vacancies was 0.8 eV off. All those tests but the oxygen vacancies' had VASP's energies for the supercells, and not our DFT code's. The cells weren't relaxed again in our DFT code, which would usually change the energies only slightly."}, "notes": ["Charges from +1 to −1 were calculated, in a supercell of 50 atoms whose images lie 10.0 Å apart. There, at one mean-value k-point, away from Γ, VASP relaxed ten defect structures with PBEsol, and then, with r²SCAN+rVV10, the best at each charge that the defect held. A relaxation stops, often at its first step in the second functional, once it is predicted to gain under 4 meV more in the first or 8 meV in the second, and that gain is counted. One that runs out of steps may have up to 50 meV left. The size correction (after Kumagai and Oba) uses a static permittivity of 25 to 49 by axis.", "Only the nearest neighbours are listed, so longer bonds may be left out.", "The remaining notes are on the crystal's structure and ground state.", "Without spin–orbit coupling, a narrow gap in r²SCAN+rVV10 of a compound of Sb, Te, Hg or Tl can be too wide as well as too narrow."], "caution": "Some of these results are doubtful; see the notes after them.", "values": {"host_band_gap_eV": 1.43, "stable_charges": [1, 0], "further_charges_may_be_stable": true, "transition_levels": [{"charges": "+1/0", "above_valence_band_eV": 1.43, "below_conduction_band_eV": 0.01, "kind": "shallow donor"}], "formation_energy_with_fermi_level_at_valence_band_top_eV": {"+1": -1.25, "0": 0.17}, "formation_energy_with_fermi_level_in_mid_gap_eV": -0.54, "growth_for_these_energies": {"favours_the_defect": "most", "chemical_potentials_from_elements_at_0_K_eV": {"O": -5.66, "N": -2.16}, "in_equilibrium_with": ["elemental Ba", "solid BaO from the Materials Project", "solid Ba₄Sb₂O from the Materials Project"]}}, "structure": {"cell": {"a": 7.529, "c": 6.627}, "sites": [["Ba", "6h", 0.8396, 0.6792, 0.25], ["Sb", "2c", "1/3", "2/3", 0.25], ["N", "2a", 0, 0, 0]], "relaxed_in": "r²SCAN+rVV10", "starting_structure": "a calculated one from the Materials Project"}, "ground_state": {"method": "r²SCAN+rVV10", "program": "our DFT code", "energy_above_hull_meV_per_atom": 0, "magnetic_order": "none"}, "notes_on_the_results": {"notes": ["Aligned by the mean electrostatic potential, HSE06's valence-band top lies 0.28 eV below r²SCAN+rVV10's, and its conduction-band bottom 0.24 eV above r²SCAN+rVV10's, whose gap is 0.92 eV with the supercell's settings. These values leave out spin–orbit coupling, which narrows the ground state's gap by 0.09 eV. Unless it is said below, a deep level stays put while those edges move, so its depth changes by that edge's shift.", "The formation energies and levels are from single points in our DFT code with r²SCAN+rVV10, at the same k-point, on the structures that VASP relaxed: the perfect cell's and the defect's at a charge of +1. The elements' energies are our DFT code's too, as the chemical potentials are. The structures, the spins, the orbitals that decide which states count and the band masses are VASP's. So are r²SCAN's own gap and band edges above.", "The level (+1/0) is shallow: no deeper state of its electron was found by a search that began in PBEsol, and a hydrogen-like model with a calculated band mass of 0.36 free-electron masses binds it by under 0.01 eV.", "At a charge of +1, it has 6 Ba at 2.71 to 2.74 Å and 2 N at 3.26 Å, where N had 6 Ba at 2.67 Å and 2 N at 3.31 Å.", "At a charge of −1 the extra electrons spread widely from each of the search's usual starting structures that settled in PBEsol, whose conduction band lies too low. So four distorted starting structures were relaxed again at a k-point where that band lies 0.32 eV higher. None gave a settled structure with those electrons localised in the gap. A DX centre isn't ruled out.", "N₂ and O₂ are taken as no richer than at 1000 K and 1 bar, and all else is at 0 K. With the Fermi level less than 1.25 eV above the valence-band top its energy is below zero, so it would form until it had pushed the Fermi level back.", "The remaining notes are on the crystal's structure and ground state.", "Learned potentials relaxed some other structures of this formula and put them higher, and DFT didn't calculate them, so one may still be lower."]}, "run_times": {"this_property": ["Our DFT code, r²SCAN single point, 2 runs (10 atoms): 8 s (36 k-points) and 11 s (150 k-points) on 4 vCPUs.", "Our DFT code, r²SCAN single point with band energies, 2 runs (10 atoms, 36 k-points): 10 s (bands at 3 k-points) and 16 s (bands at 40 k-points) on 4 vCPUs (AMD EPYC).", "Our DFT code, HSE06 single point with band energies (10 atoms, 4×4×4 k-mesh, bands at 2 k-points): 89 s on 16 vCPUs (AMD EPYC).", "Our DFT code, r²SCAN single point with band energies (10 atoms, 80 k-points, bands at 4 k-points): 9 s on 4 vCPUs (AMD EPYC).", "Our DFT code, r²SCAN DFPT Γ-point phonons, permittivity and Born charges with their ground state (10 atoms, 80 k-points, 252-point k-mesh for the density and further k-points of its own for the field's response): 62 s on 16 vCPUs (AMD EPYC).", "pydefect, finite-size charge corrections, 9 runs: 2 s each on 4 vCPUs, summing to 18 s.", "Our DFT code, r²SCAN+rVV10 single point, 2 runs (50 atoms, 1 k-point): 17 s and 39 s (charged cell) on 4 vCPUs (Intel Xeon).", "Our DFT code, r²SCAN+rVV10 single point with band energies (10 atoms, 80 k-points, bands at 4 k-points): 8 s on 4 vCPUs (Intel Xeon).", "Its runs, timed or not, include those on the perfect crystal, and any on an element, but not those behind its hull of competing phases."]}}